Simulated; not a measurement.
{"formula": "BaCoGa3", "space_group": "Pm-3m", "property": "plasma frequency and Fermi velocity", "method": {"name": "r²SCAN", "program": "The DFT code and BoltzTraP2 26.3.1", "known_error": "In our tests on 28 metals, its plasma frequencies missed the measured ones by 13% in the median and were mostly too high, most of all in the magnets Fe and FeSn, at 1.7 and 2.6 times the measured."}, "notes": ["BoltzTraP2 interpolated the bands from 108 irreducible k-points. The sums over the Fermi surface are at 300 K, without spin–orbit coupling, averaged over magnetic domains. The plasma frequency is Drude's, unscreened. All electrons are taken to have one mean free path λ, which isn't calculated. Correlations that make electrons heavier are left out.", "These are the figures of the magnetic order that is given, and can change much with that order.", "The remaining notes are on the crystal's structure and ground state.", "r²SCAN puts the magnetic metals Cr, Fe and Co too low in energy beside many of their compounds, so one that has been made can seem unstable, most of all where that element is among its competing phases."], "caution": "The crystal's structure or ground state is in some doubt; see the notes after the results.", "values": {"plasma_frequency_eV": 1.82, "rms_fermi_velocity_1e5_m_per_s": 3.56, "resistivity_times_mean_free_path_1e-16_ohm_m2": 59.6}, "structure": {"cell": {"a": 4.681}, "sites": [["Ba", "1a", 0, 0, 0], ["Co", "1b", 0.5, 0.5, 0.5], ["Ga", "3c", 0, 0.5, 0.5]], "relaxed_in": "r²SCAN", "starting_structure": "a calculated one from the Alexandria database"}, "ground_state": {"method": "r²SCAN", "program": "dft", "energy_above_hull_meV_per_atom": 96, "magnetic_order": "antiferromagnetic"}, "notes_on_the_results": {"notes": ["On their own k-mesh, these sums have 0.21 states per eV and atom at the Fermi level.", "The remaining notes are on the crystal's structure and ground state.", "Only some starts reach its moments, and DFT often gives such a metal moments that the real one lacks, so this one's may not be real."]}, "run_times": {"this_property": ["r²SCAN single point with band energies, 3 runs (10 atoms, 432 k-points, spin-polarised): from 10 s (bands at 50 k-points) to 31 s (bands at 320 k-points) on 16 vCPUs (AMD EPYC), summing to 61 s.", "BoltzTraP2, band interpolation and Boltzmann transport, 2 runs (10 atoms, 10 bands): 4 s (108 irreducible k-points) and 5 s (50 irreducible k-points) on 4 vCPUs (AMD EPYC).", "Together these used 17 vCPU-minutes."]}}